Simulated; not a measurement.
{"formula": "K6Si2O7", "space_group": "P2_1/c", "property": "point defect", "of": {"defect": "F on O's site", "site": ["O", "4e", 0.0054, 0.2147, 0.4346]}, "method": {"name": "r²SCAN supercell at one k-point, searched from several starting structures in PBEsol, corrected for its size, and set against HSE06's band edges", "program": "VASP 6.6.1, with our DFT code for the band edges and the permittivity, and pydefect 0.10.1 for the correction"}, "notes": ["The remaining notes are on the crystal's structure and ground state.", "The gap in r²SCAN is typically 20 to 30% too narrow, by our tests."], "caution": "Some of these results are doubtful; see the notes after them.", "structure": {"cell": {"a": 6.436, "b": 8.87, "c": 10.855, "beta": 124.88}, "sites": [["K", "4e", 0.1028, 0.2179, 0.2224], ["K", "4e", 0.2931, 0.5262, 0.0454], ["K", "4e", 0.4708, 0.149, 0.0857], ["Si", "4e", 0.174, 0.636, 0.6263], ["O", "2a", 0, 0, 0], ["O", "4e", 0.0054, 0.2147, 0.4346], ["O", "4e", 0.2391, 0.5818, 0.7878], ["O", "4e", 0.4279, 0.6589, 0.6287]], "relaxed_in": "r²SCAN", "starting_structure": "a measured one from the Crystallography Open Database"}, "values": {"host_band_gap_eV": 5.25, "stable_charges": null, "transition_levels": [{"charges": "+1/0", "above_valence_band_eV": null, "below_conduction_band_eV": null}, {"charges": "0/-1", "above_valence_band_eV": null, "below_conduction_band_eV": null}], "formation_energy_with_fermi_level_at_valence_band_top_eV": {"+1": -2.33, "0": null, "-1": 6.3}, "formation_energy_with_fermi_level_in_mid_gap_eV": 0.29, "growth_for_these_energies": {"favours_the_defect": "most", "chemical_potentials_from_elements_at_0_K_eV": {"F": -5.79, "O": -4.96}, "in_equilibrium_with": ["solid K₂SiO₃ (structure by analogy)", "solid KF from the Materials Project", "solid KSi from the Materials Project"]}, "unpaired_electrons": {"+1": 0, "0": 1, "-1": 0}}, "ground_state": {"method": "r²SCAN", "program": "our DFT code", "energy_above_hull_meV_per_atom": 0, "magnetic_order": "none"}, "notes_on_the_results": {"notes": ["Charges from +1 to −1 were calculated, in a supercell of 60 atoms whose images lie 10.9 Å apart. There, at one mean-value k-point, away from Γ, VASP relaxed 13 defect structures with PBEsol, and then, with r²SCAN, the best at each charge that the defect held. A relaxation stops, often at its first step in the second functional, once it is predicted to gain under 4 meV more in the first or 8 meV in the second, and that gain is counted. One that runs out of steps may have up to 50 meV left. The size correction (after Kumagai and Oba) uses a static permittivity of 6.3 to 7.8 by axis. Of three sites it is on the one that is lowest at a charge of +1, by 0.01 and 1.09 eV in PBEsol. Its other charges were started only there, and on another site its levels may differ. Of the four sites that O has, only three were calculated.", "Aligned by the mean electrostatic potential, HSE06's valence-band top lies 0.78 eV below r²SCAN's, and its conduction-band bottom 0.22 eV above r²SCAN's, whose gap is 4.24 eV with the supercell's settings. Unless it is said below, a deep level stays put while those edges move, so its depth changes by that edge's shift.", "The charges' crossing (+1/−1) lies 4.32 eV above the valence-band top.", "At a charge of +1, it has 1 Si at 1.71 Å, where O had 1 Si at 1.63 Å. At a charge of −1, it has 5 K at 2.47 to 2.59 Å and 2 O at 2.90 to 2.96 Å, where O had 1 Si at 1.63 Å and 3 K at 2.63 to 2.71 Å (of which 1 Si is now 3.41 Å away), and lies 2.4 Å off the site. At a charge of 0 the defect has the localised electron. 29% of its orbital is on one Si, with 40% in all on three O, 12% on one F and 7% on one K nearby. The Si's 3 bonds to O, of 1.59 to 1.63 Å, lengthen by 0.04 Å, and its bond to F, of 1.71 Å, lengthens by 0.85 Å. The Si moves 0.27 Å relative to those neighbours. A bond breaks between one F and one Si, which part from 1.71 to 2.56 Å.", "The following capture's numbers are only for information, and aren't settled, since the energy of one of its two charges isn't. At a charge of 0 the defect can capture a hole from the valence-band top, which frees 3.98 eV. The atoms then move, by 6.7 amu^½ Å in mass-weighted distance, and give 3.43 eV to phonons, so the emission peaks at 0.55 eV. Of that relaxation, 0.47 eV is the correction for the cell's size, mostly for the ions' polarisation beyond it. The motion and its forces are only those within the cell. By the forces that set off that motion, the phonons' mean energy is 43 meV, and so the Huang–Rhys factor is 80. That makes the band 0.90 eV wide at half its height in the cold, and 1.10 eV at 300 K. The two states' parabolas cross 0.02 eV up, which is the classical barrier to capture without light. Any error in HSE06's gap passes into these energies.", "At a charge of 0 the electron is loosely trapped. In our tests such ones came out up to 1.1 eV deeper than in HSE06, so that charge's energy and levels aren't settled.", "These numbers aren't settled, and are only for information. The charges that came out stable are +1, 0 and −1. With the Fermi level at the valence-band top, the formation energy came out at 1.64 eV at a charge of 0. A localised carrier's energy is from an orbital of the distorted cell without it, and moves with its band edge from r²SCAN to HSE06. Counted from the valence-band top, the runs put the level (+1/0) at 3.98 eV and the level (0/−1) at 4.65 eV.", "F₂ and O₂ are taken as no richer than at 1000 K and 1 bar, and all else is at 0 K. With the Fermi level less than 2.33 eV above the valence-band top its energy is below zero, so it would form until it had pushed the Fermi level back.", "At a charge of −1 it has moved so far that it is really an interstitial beside a vacancy. Only the nearest neighbours are listed, so longer bonds may be left out. HSE06 often makes so wide a gap too narrow, by a few tenths of an eV or, in the widest, by over 2 eV, so levels may lie further from one edge or both than is given, and one just inside the true gap may be missed. The edges' error also passes into the formation energies of charged states, and of those with a shallow or localised carrier."], "on_the_method": {"known_error": "Twenty donors' levels were 0.15 eV from measured ones on average, but the seven deeper than 0.1 eV were 0.4 off and the worst 1.4; formation energies were 0.5 eV off for Schottky and Frenkel pairs, nearly all in halides, and a like calculation of neutral oxygen vacancies was 0.8 eV off."}}, "run_times": {"this_property": ["Our DFT code, r²SCAN single point (30 atoms, 24 k-points): 13 s on 4 vCPUs (AMD EPYC).", "Our DFT code, HSE06 single point (30 atoms, 12 k-points): 91 s on 16 vCPUs (AMD EPYC).", "Our DFT code, r²SCAN single point with band energies (30 atoms, 40 k-points, bands at 4 k-points): 10 s on 16 vCPUs (AMD EPYC).", "Our DFT code, r²SCAN DFPT Γ-point phonons, permittivity and Born charges with their ground state (30 atoms, 24 k-points, further k-points of its own for the field's response): 84 s on 16 vCPUs (AMD EPYC).", "pydefect, finite-size charge corrections, 18 runs: 2 s each on 4 vCPUs (Intel Xeon), summing to 36 s.", "Its runs, timed or not, include those on the perfect crystal, and any on an element, but not those behind its hull of competing phases."]}}